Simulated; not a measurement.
{"formula": "NiRh4Ir", "space_group": "Cmc2_1", "property": "orbital make-up of the electronic states", "method": {"name": "r²SCAN, with Löwdin's projections of the states", "program": "our DFT code", "known_error": "In our tests on 61 crystals, our DFT code and VASP agreed within 0.05 eV on a centre and 1 point on a share nine times in ten, but another choice of orbitals often changes a share by 10 to 60% of itself, and typically moves a centre by 0.1 eV, or by 0.3 for an early metal's d and 0.7 for a metal's p."}, "notes": ["Our DFT code projects the states on free atoms' orbitals, made orthogonal by Löwdin's method, and our own script averages over energy, so counts and shares are approximate.", "A shell's centre is the mean energy of the middle 80% of its filled states, over all its element's atoms, and its marks are the means around their 10% and 90% points. Its count includes its share of the bonds, so a formally empty shell has one too.", "Energies are from the Fermi level, and states are counted down to −12 eV. A shell may have gaps between its marks, so its centre is a mean and needn't be a level. Weight in a distant band can pull a mark far out, and the centre too.", "Densities of states are of both spins, and are converged to about 5%, except beside narrow peaks and in dips. Those at the Fermi level are averaged over about 0.1 eV, so beside a steep edge they take in its tail.", "The rest of the states lies in shells that aren't named, such as most elements' outer s, or in no orbital, as between the atoms. Most metals' empty p shells aren't projected on, so their neighbours' counts and shares take in part of that weight.", "These states are calculated without spin–orbit coupling, which would split Ir 5d.", "The remaining notes are on the crystal's structure and ground state.", "r²SCAN can give a metal moments that are too large, or that the real one lacks, and can choose the wrong order."], "caution": "The crystal's structure or ground state is in some doubt; see the notes after the results.", "structure": {"cell": {"a": 2.681, "b": 13.899, "c": 8.653}, "sites": [["Ni", "4a", 0, 0.1669, 0], ["Rh", "4a", 0, 0.0564, 0.2438], ["Rh", "4a", 0, 0.169, 0.4973], ["Rh", "4a", 0, 0.3864, 0.2524], ["Rh", "4a", 0, 0.4987, 0.4955], ["Ir", "4a", 0, 0.2777, 0.747]], "relaxed_in": "r²SCAN", "starting_structure": "a calculated one from the Alexandria database"}, "values": {"filled_shells": {"Ni 3d": {"electrons_per_atom": 8.7, "centre_eV": -2.17, "lower_mark_eV": -4.3, "upper_mark_eV": -0.6}, "Rh 4d": {"electrons_per_atom": 8.2, "centre_eV": -3.12, "lower_mark_eV": -5.6, "upper_mark_eV": -0.6}, "Ir 5d": {"electrons_per_atom": 7.8, "centre_eV": -3.72, "lower_mark_eV": -6.1, "upper_mark_eV": -0.8}}, "states_at_the_fermi_level_per_eV_per_atom": 1.25, "mean_states_per_eV_per_atom_in_ranges_from_the_fermi_level": {"−1.5 to 0 eV": 1.35, "−0.3 to 0 eV": 1.32, "0 to 0.3 eV": 1.21, "0 to 1.5 eV": 0.98}, "shares_at_the_fermi_level_percent": {"Rh 4d": 65, "Ni 3d": 17, "Ir 5d": 13, "the rest": 5}, "states_at_the_fermi_level_per_eV_per_atom_of_its_element": {"Ni 3d": 1.24, "Rh 4d": 1.22, "Ir 5d": 1.01}}, "ground_state": {"method": "r²SCAN", "program": "our DFT code", "energy_above_hull_meV_per_atom": 49, "magnetic_order": "ferromagnetic", "kind_of_order_is_decided_in_this_method": false}, "notes_on_the_results": {"notes": ["Within 1.5 eV of the Fermi level the density of states, per eV and atom and averaged over about 0.1 eV, is highest (1.45) at +0.60 eV. Within 1.5 eV of the Fermi level it is lowest (0.27) at the upper end of that range.", "The remaining notes are on the crystal's structure and ground state.", "The magnetic order is undecided, since the lowest states are too close to rank with confidence."]}, "run_times": {"this_property": ["Our DFT code, r²SCAN single point with density of states (12 atoms, 676 k-points, 5,000-point k-mesh for the density of states, spin-polarised): 13 min on 16 vCPUs (Intel Xeon)."]}}